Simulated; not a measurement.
{"formula": "YCuS2", "space_group": "Pnma", "property": "self-trapping of a carrier as a small polaron", "of": {"carrier": "electron"}, "method": {"name": "r²SCAN supercell at one k-point, searched from several distortions in PBEsol, with the carrier's self-interaction avoided by taking its energy from an orbital of the distorted, neutral cell and its forces from a run with a twentieth of it, and corrected for the cell's size", "program": "VASP 6.6.1, with our DFT code for the permittivities, and pydefect 0.10.1 for the correction", "known_error": "In 34 cases in oxides and halides, of which only three were free holes, it agreed with measurement on whether a carrier traps itself."}, "notes": ["A starting distortion around a single atom was calculated for Y and Cu, and for no other element.", "The remaining notes are on the crystal's structure and ground state.", "r²SCAN puts Cu's and Ag's filled d levels too high, so such a compound's gap is typically 0.6 to 1.1 eV too narrow, and can close."], "caution": "Some of these results are doubtful; see the notes after them.", "structure": {"cell": {"a": 13.454, "b": 3.946, "c": 6.245}, "sites": [["Y", "4c", 0.1345, 0.25, 0.0023], ["Cu", "4c", 0.4565, 0.25, 0.1218], ["S", "4c", 0.2979, 0.25, 0.2562], ["S", "4c", 0.4612, 0.25, 0.7461]], "relaxed_in": "r²SCAN", "starting_structure": "a measured one from the Crystallography Open Database"}, "values": {"trapping_energy_eV": 0.0}, "ground_state": {"method": "r²SCAN", "program": "our DFT code", "energy_above_hull_meV_per_atom": 0, "magnetic_order": "none"}, "notes_on_the_results": {"notes": ["The supercell has 64 atoms, and its images lie 10.1 Å apart. In that cell, at one mean-value k-point, away from Γ, VASP relaxed three starting distortions with PBEsol, and then with r²SCAN the lowest that stayed localised. In r²SCAN, at that k-point, the undistorted cell's lowest empty orbital is 80% on Y, 11% on Cu and 9% on S, counting only what lies within spheres about the atoms, which would miss much of it if it is s-like.", "No self-trapped electron was found. Held on and around one Y (one with 6 S neighbours), it costs 0.23 eV more than a free electron at the conduction-band bottom, and is on the verge of spreading out. So the trapping energy is given as 0. A large polaron, wider than the cell, isn't ruled out.", "Another form of this crystal is 1 meV per atom lower, so this one may be unstable to a distortion that this supercell can't hold."]}, "run_times": {"this_property": ["Our DFT code, r²SCAN single point (16 atoms, 30 k-points): 10 s on 4 vCPUs (AMD EPYC).", "Our DFT code, r²SCAN DFPT Γ-point phonons, permittivity and Born charges with their ground state (16 atoms, 48 k-points, further k-points of its own for the field's response): 88 s on 16 vCPUs (AMD EPYC).", "pydefect, finite-size charge corrections, 4 runs: 2 to 5 s each on 4 vCPUs, summing to 13 s."]}}